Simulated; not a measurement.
{"formula": "GdTaO4", "space_group": "C2/c", "property": "surface energy and band edges", "of": {"face": "(0 1 0)", "termination": "2 O, with Gd at 0.85 Å beneath it as cut"}, "method": {"name": "r²SCAN on a slab, with HSE06 for the band edges that are marked so", "program": "dft", "known_error": "Magnets with a gap are untested, and on ten faces of other crystals ionisation energies were on average 0.8 eV too low in r²SCAN and 0.4 eV off in HSE06, and up to 1.7 and 1.1 too low."}, "notes": ["The slab was started in the crystal's magnetic order, and no other was tried at the face.", "The moments are sizes, for each element's outermost atoms, however deep those lie. Each is within a sphere whose radius is about 0.4 of its atom's shortest bond, so a change in that bond at the face changes the value by that alone.", "The cut breaks 14.6 Gd–O (2.40 Å) bonds per nm², for the two new faces together.", "The slab's atoms weren't shaken in DFT, so any distortion that orders the orbitals at the face may have been missed. In our tests with a U on six faces whose ions have a choice of orbitals, shaking lowered two surface energies, by 12 and 23%.", "The slab is bare and stoichiometric. A learned potential (PET-OMat, with Tb for Gd) chose its cut and starting positions, from which r²SCAN relaxed it, with its middle held. A reconstruction may have been missed.", "The values leave out spin–orbit coupling.", "The remaining notes are on the crystal's structure and ground state.", "In a wide-gap oxide of Ti, V, Nb, Ta, Mo or W, the gap in r²SCAN is typically 0 to 15% below the measured edge of absorption, by our tests.", "r²SCAN can choose the wrong magnetic order, or give one to a crystal that really has none."], "structure": {"cell": {"a": 7.052, "b": 11.092, "c": 5.087, "beta": 130.34}, "sites": [["Gd", "4e", 0, 0.1317, 0.25], ["Ta", "4e", 0, 0.6006, 0.25], ["O", "8f", 0.1547, 0.2917, 0.6607], ["O", "8f", 0.2394, 0.4685, 0.2075]], "relaxed_in": "r²SCAN", "starting_structure": "a calculated one from the Materials Project", "slab": {"atoms": 36, "thickness_A": 16.6, "surface_cell": {"a": 5.09, "b": 5.4, "gamma": 95.5}}}, "values": {"surface_energy_J_per_m2": 0.79, "ionisation_energy_eV": 7.69, "electron_affinity_eV": 3.1, "ionisation_energy_hse06_eV": 8.45, "electron_affinity_hse06_eV": 2.71, "gap_at_face_eV": 4.59, "tensile_surface_stress_averaged_over_directions_N_per_m": 1.1, "outer_atoms_move_out_from_slab_middle_A": {"O": -0.02}, "moment_within_spheres_of_topmost_atoms_μB": {"Gd": 6.85}, "their_moment_within_spheres_in_the_crystal_μB": {"Gd": 6.87}}, "ground_state": {"method": "r²SCAN", "program": "dft", "energy_above_hull_meV_per_atom": 0, "magnetic_order": "antiferromagnetic"}, "run_times": {"this_property": ["The learned potential PET-OMat, first guess at the structure, which DFT may not use (12 atoms): 9 s on 4 vCPUs (Intel Xeon).", "The learned potential PET-OMat, screening and relaxations of candidate slabs, 3 runs (at most 96 atoms): from 63 s (1 face) to 8.4 min (14 faces) on 16 vCPUs, summing to 11 min.", "r²SCAN relaxation in a fixed cell, 6 runs (spin-polarised, cell with vacuum): from 2.0 min (24 atoms, 12 k-points, 5 steps) to 25 min (60 atoms, 9 k-points, 9 steps) on 16 vCPUs, summing to 47 min.", "r²SCAN single point, 8 runs (spin-polarised, cell with vacuum): from 24 s (36 atoms, 6 k-points) to 6.0 min (60 atoms, 16 k-points) on 16 vCPUs, summing to 16 min.", "r²SCAN single point, 4 runs (spin-polarised): from 79 s (12 atoms, 80 k-points) to 1.7 min (24 atoms, 9 k-points, cell with vacuum) on 4 vCPUs (Intel Xeon), summing to 6.0 min.", "r²SCAN single point with band energies, 3 runs (16 k-points, spin-polarised, cell with vacuum): from 2.3 min (36 atoms, bands at 38 k-points) to 7.2 min (60 atoms, bands at 29 k-points) on 16 vCPUs (AMD EPYC), summing to 16 min.", "r²SCAN single point with band energies, 2 runs (12 atoms, 45 k-points, bands at 1 k-point, spin-polarised): 39 s each on 4 vCPUs (Intel Xeon).", "HSE06 single point with band energies (12 atoms, 45 k-points, bands at 7 k-points, spin-polarised): 97 s on 16 vCPUs (AMD EPYC).", "HSE06 single point, 3 runs (spin-polarised, cell with vacuum): from 4.3 min (24 atoms, 9 k-points) to 12 min (36 atoms, 6 k-points) on 16 vCPUs, summing to 23 min.", "Together these used 31 vCPU-hours.", "These runs were for 3 cuts of its faces together."]}}